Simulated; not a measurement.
{"formula": "AgCo2F6", "space_group": "P-1", "property": "magnetic ordering temperature, exchange couplings and magnons", "method": {"name": "r²SCAN+U (U = 2.3 eV on Co) fit to collinear orders' energies, with a classical Monte Carlo", "program": "The DFT code and UppASD 6.0.2", "known_error": "On oxides and fluorides with a U it was mostly too low, and came within a quarter of the measured ordering temperature for 7 of 9 in our first test but only 1 of 11 in a second, where it gave 0.1 to 2 times the measured one, and it was far too high for a ferromagnetic iodide."}, "notes": ["The couplings are from the energies of collinear orders, with the relaxed crystal held. 73 runs were made, in cells of up to 36 atoms. The k-meshes have 40 to 96 points.", "The Curie–Weiss temperature is much rougher than an ordering temperature, and can have the wrong sign where couplings compete.", "With a U the couplings and magnons may still be too strong. Classical spins order too low, which can hide that in the temperature.", "The remaining notes are on the crystal's structure and ground state.", "r²SCAN+U can choose the wrong magnetic order, or give one to a crystal that really has none."], "caution": "Some of these results are doubtful; see the notes after them.", "values": {"neel_temperature_K": null}, "structure": {"cell": {"a": 4.713, "b": 5.225, "c": 5.282, "alpha": 117.65, "beta": 92.86, "gamma": 90.95}, "sites": [["Ag", "1a", 0, 0, 0], ["Co", "2i", 0.4985, 0.6647, 0.3298], ["F", "2i", 0.2708, 0.9916, 0.3416], ["F", "2i", 0.275, 0.3387, 0.9862], ["F", "2i", 0.2795, 0.6357, 0.6308]], "relaxed_in": "r²SCAN+U (U = 2.3 eV on Co)", "starting_structure": "a calculated one from the Alexandria database"}, "ground_state": {"method": "r²SCAN+U", "program": "dft", "energy_above_hull_meV_per_atom": 38, "magnetic_order": "antiferromagnetic"}, "notes_on_the_results": {"notes": ["The fit is too poor for any of the figures below to be given as a value. Such a misfit comes from couplings of more than two spins, from orbitals that are filled differently in different orders, or from longer couplings than could be fitted.", "They are fitted to E = −Σ J e·e over pairs of unit vectors, so a positive J favours parallel spins. There are 7 couplings, out to 3.8 Å, which take in those of longer bonds. Of the couplings, 1 is too small to tell from none, and taken as none. The fit misses the energies by 1.1 meV per spin, where those energies span 15 meV per spin. The spins are Ag 1.0 and Co 3.0 μB, by the orders' net moments. Divalent silver is like divalent copper, for which KCuF₃ came out over four times too warm, and it has hardly been tested here.", "The chief couplings in meV, each with the first atom's number of such neighbours and how their spins lie: Co–Co −1.55 (1 at 3.09 Å, parallel), −2.41 (1 at 3.11 Å, opposed); Ag–Co +2.88 (2 at 3.77 Å, parallel), −2.07 (2 at 3.78 Å, opposed), −2.94 (2 at 3.80 Å, opposed), −1.72 (2 at 3.85 Å, opposed).", "All of one atom's couplings add up to: Ag +19.2, Co +10.5 meV. In such a sum each counts as positive where it favours this order. In the model, parallel spins lie 11 meV per spin above this order, with the structure held.", "In the model this order is stable against every small turn, so no spiral, canting or other order lies lower.", "In a classical Monte Carlo (UppASD) it orders at 34 K, against 54 K in mean field. The Curie–Weiss temperature is −24 K for these classical spins.", "Magnons, by UppASD's linear spin-wave theory without anisotropy: their band is 40 meV wide, and long waves travel at 3.3 km/s in the fastest direction and 0.70 in the slowest.", "With the same couplings, quantum spins that all had one S would have mean-field and Curie–Weiss temperatures (S + 1)/S times as large as these classical ones. But the model's moments differ in size, and if the real spins do too, no such factor holds.", "The remaining notes are on the crystal's structure and ground state.", "The crystal's relaxation began in space group P-31m with 9 atoms in the primitive cell, and didn't keep that symmetry.", "The crystal has moments on Ag, which has no U, and in our tests on such compounds so narrow a gap in r²SCAN+U was typically a seventh of HSE06's."]}, "run_times": {"this_property": ["r²SCAN+U single point, 73 runs (spin-polarised): from 14 s (18 atoms, 96 k-points) to 1.9 min (36 atoms, 48 k-points) on 16 vCPUs (AMD EPYC), summing to 52 min.", "UppASD, classical Heisenberg Monte Carlo temperature scan with the model's ground state and spin waves (6 spins and 20 couplings per cell, supercells of some thousands of spins): 29 s on 16 vCPUs (AMD EPYC).", "Together these used 14 vCPU-hours."]}}